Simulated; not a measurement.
{"formula": "Y2PdPt2", "space_group": "P4/mbm", "property": "optical response and colour of a metal", "method": {"name": "r²SCAN", "program": "dft", "known_error": "In our tests on 21 metals, its reflectance near 633 nm missed the measured one by 4 percentage points in the median, but by 19 to 28 in copper, TiN and AuAl₂, and in an earlier test by 38 in VN."}, "notes": ["The spectrum is that of independent particles, without local fields or spin–orbit coupling. The free electrons' damping isn't calculated, but taken as 0.1 eV. The transitions between bands are smeared by 0.1 eV, and their lifetimes, which would smooth peaks and dips, are left out.", "A reflectance is a flat surface's at normal incidence, and the colour is that of its mirror reflection in daylight. They and ε are means over polarisations. The film is free-standing and has that mean ε, and the sunlight is AM1.5G. The sphere is far smaller than the wavelength, and a value for a range is a mean over photon energy.", "The lowest plasmon is taken as the first energy at which ε₁ rises through zero with an ε₂ under 2, or under 5 if that zero is sharp. The strongest peak of energy loss can lie far higher. Over 8 eV ε₁ often grazes zero, so the plasmon can be many eV wide, and another zero could have counted. Its energy hasn't been tested against measurement."], "values": {"unscreened_plasma_energy_of_free_electrons_eV": 4.11, "polarisation_of_plasmon_and_onset": "none, as they are those of the mean ε", "lowest_plasmon_eV": 10.49, "interband_onset_eV": null, "reflectance_percent": {"450 nm": 50, "550 nm": 51, "633 nm": 50, "650 nm": 51}, "permittivity_at_633_nm": {"ε1": 1.6, "ε2": 16}, "interband_ε2": {"0.5 eV": 57, "0.75 eV": 50, "1 eV": 25, "1.25 eV": 19, "1.5 eV": 17, "2 eV": 16, "3 eV": 13, "5 eV": 7.7}, "colour_CIELAB": {"L*": 76, "a*": 0, "b*": 1, "C*": 1}, "sunlight_absorbed_by_an_opaque_piece_percent": 43, "daylight_through_a_10_nm_film_percent": 27, "width_of_hyperbolic_range_eV": 0.0, "absorption_of_a_small_sphere_in_water_um2_per_um3": {"400 to 700 nm": 17, "700 to 1350 nm": 6.7}, "mean_interband_ε2_from_800_to_2500_nm": 32}, "structure": {"cell": {"a": 7.498, "c": 3.697}, "sites": [["Y", "4g", 0.1736, 0.6736, 0], ["Pd", "2b", 0, 0, 0.5], ["Pt", "4h", 0.3697, 0.8697, 0.5]], "relaxed_in": "r²SCAN", "starting_structure": "a calculated one from the Alexandria database"}, "ground_state": {"method": "r²SCAN", "program": "dft", "energy_above_hull_meV_per_atom": 76, "magnetic_order": "none"}, "notes_on_the_results": {"notes": ["The mean ε₁ first rises through zero at 1.73 eV, but with an ε₂ of 16 that is too damped to count as a plasmon. The lowest zero that is sharp, or has little loss, is the plasmon at 10.49 eV.", "The mean ε₂ of the transitions between bands is already over 1 at 0.3 eV, the lowest energy that is looked at, so no onset is given. A clear window, in which it stays under 1 just above the plasmon, is looked for only where the plasmon lies under 5 eV.", "At 633 nm, by axis, ε is −1.6 + 15i across c and 8.1 + 18i along c. Depending on the polarisation, it reflects 52% across c and 47% along c, a contrast of 4 points by the unrounded values.", "The absorption of a small sphere of it in water has no strong, clear peak between 0.5 and 5 eV, but rises to 63 μm² per μm³ by 5 eV. The sphere's plasmon needs ε₁ near −3.5 and a small ε₂.", "From 1.29 eV to 2.55 eV, ε₁ is negative for one polarisation and positive for another, and that is the widest of several such stretches. But to count as hyperbolic it has to be larger in size than ε₂ in both, and no such range is 0.05 eV wide. Within that stretch it comes nearest at 1.44 eV, where ε is −6.7 + 20i across c and 4.9 + 14i along c."]}, "run_times": {"this_property": ["r²SCAN single point with independent-particle optics (10 atoms, 256 k-points, 188 bands, k·p interpolation between the k-points): 3.1 min on 4 vCPUs (Intel Xeon)."]}}